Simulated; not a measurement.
{"formula": "ErCu4Au", "space_group": "F-43m", "property": "orbital make-up of the electronic states", "method": {"name": "r²SCAN, with Löwdin's projections of the states", "program": "our DFT code", "known_error": "In our tests on 61 crystals, our DFT code and VASP agreed within 0.05 eV on a centre and 1 point on a share nine times in ten, but another choice of orbitals often changes a share by 10 to 60% of itself, and typically moves a centre by 0.1 eV, or by 0.3 for an early metal's d and 0.7 for a metal's p."}, "notes": ["Our DFT code projects the states on free atoms' orbitals, made orthogonal by Löwdin's method, and our own script averages over energy, so counts and shares are approximate.", "A shell's centre is the mean energy of the middle 80% of its filled states, over all its element's atoms, and its marks are the means around their 10% and 90% points. Its count includes its share of the bonds, so a formally empty shell has one too.", "Energies are from the Fermi level, and states are counted down to −12 eV, or −17 for Er 5d. A shell may have gaps between its marks, so its centre is a mean and needn't be a level. Weight in a distant band can pull a mark far out, and the centre too.", "Densities of states are of both spins, and are converged to about 5%, except beside narrow peaks and in dips. Those at the Fermi level are averaged over about 0.1 eV, so beside a steep edge they take in its tail.", "The d shell of Er is wide enough to take in part of the neighbours' states, so its weight in the filled states and at the Fermi level can be too high.", "These states are calculated without spin–orbit coupling, which would split Au 5d.", "The remaining notes are on the crystal's structure and ground state.", "Er is calculated as trivalent, with its 4f electrons held in the core, so their moment and levels are left out. Its PAW file is pslibrary's, regenerated with an added f projector that was set by agreement with VASP.", "The ground state's values with spin–orbit coupling are our DFT code's without it, plus the changes that VASP finds in r²SCAN, since our DFT code can't add it with our PAW files that hold 4f electrons in the core."], "caution": "Some of these results are doubtful; see the notes after them.", "structure": {"cell": {"a": 7.022}, "sites": [["Er", "4a", 0, 0, 0], ["Cu", "16e", 0.6243, 0.6243, 0.6243], ["Au", "4c", 0.25, 0.25, 0.25]], "relaxed_in": "r²SCAN", "starting_structure": "a calculated one from the Materials Project"}, "values": {"filled_shells": {"Er 5d": {"electrons_per_atom": 2.6, "centre_eV": -2.98, "lower_mark_eV": -6.0, "upper_mark_eV": -0.2}, "Cu 3d": {"electrons_per_atom": 9.7, "centre_eV": -3.09, "lower_mark_eV": -4.5, "upper_mark_eV": -2.1}, "Au 5d": {"electrons_per_atom": 9.6, "centre_eV": -4.9, "lower_mark_eV": -5.8, "upper_mark_eV": -2.8}}, "states_at_the_fermi_level_per_eV_per_atom": 0.54, "mean_states_per_eV_per_atom_in_ranges_from_the_fermi_level": {"−1.5 to 0 eV": 0.33, "−0.3 to 0 eV": 0.59, "0 to 0.3 eV": 0.38, "0 to 1.5 eV": 0.22}, "shares_at_the_fermi_level_percent": {"Er 5d": 30, "Cu 3d": 22, "Au 5d": 1, "the rest": 46}, "states_at_the_fermi_level_per_eV_per_atom_of_its_element": {"Er 5d": 0.97, "Cu 3d": 0.18, "Au 5d": 0.039}}, "ground_state": {"method": "r²SCAN", "program": "our DFT code", "energy_above_hull_meV_per_atom": 0, "magnetic_order_without_4f_moments": "none"}, "notes_on_the_results": {"notes": ["Within 1.5 eV of the Fermi level the density of states, per eV and atom and averaged over about 0.1 eV, is highest (0.62) at −0.20 eV. It stays above half of that from −0.53 to +0.68 eV. Within 1.5 eV of the Fermi level it is lowest (0.007) at +1.35 eV.", "The rest of the states lies in shells that aren't named, such as most elements' outer s, or in no orbital, as between the atoms. At the Fermi level it is so large that the named shells are a poor description. Most metals' empty p shells aren't projected on, so their neighbours' counts and shares take in part of that weight."]}, "run_times": {"this_property": ["Our DFT code, r²SCAN single point with density of states (6 atoms, 9×9×9 k-mesh, 16×16×16 k-mesh for the density of states): 29 s on 4 vCPUs (AMD EPYC)."]}}